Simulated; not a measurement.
{"fragment": "NH2", "formula": "H2N", "covered_by": "Cl*, 6 in the cell, or 5.6 a nm²", "face": "Rh(211)", "about": "Part of a network of reactions for the thermal atomic layer deposition of Rh on itself. The slab was cut from the crystal at rev-vdW-DF2's lattice (a = 3.811 Å), and is 8.4 Å thick, with its lowest 50% of atoms held. It has (111) terraces three atoms wide, between (100) steps. In rev-vdW-DF2's tests of this slab with Cl, CO and an adatom, a finer k-mesh than the energies' moved an energy of adsorption by up to 0.02 eV (1.3%), a wider cell (where the site was the same) by 0.006 eV (0.4%), and more held layers by 0.03 eV (1.7%), where the percentages are of those energies' mean size. The clean slab has no moment in rev-vdW-DF2, but r²SCAN+rVV10 has a magnetic state that is 2 meV an atom lower, which isn't used.", "method": "Plane-wave PAW DFT in our DFT code. rev-vdW-DF2 made the structures and vibrations, from starts that learned potentials proposed, and r²SCAN+rVV10, optB88-vdW and RPBE are single points on those structures. optB88-vdW is close kin to rev-vdW-DF2, so their agreement shows little. RPBE has no dispersion, so it binds large fragments too weakly, to the slab and to each other. A star marks what is adsorbed. Energies are electronic, with no zero-point energy unless they say so. PET-MAD ran with D3 dispersion. The slab is Rh72, with its lowest 36 atoms held, in a cell of 1.07 nm² by 25 Å, with a dipole correction. Its k-mesh is 2×2 shifted for structures and 3×3 for energies, which are extrapolated from a Gaussian smearing of 0.2 eV. Each energy had a search for lower electronic states. rev-vdW-DF2's also tested for a magnet, and the other methods have spin only where it found one. In a bond or a structure the slab's atoms are marked (s) and the layer's (l), and z is from the slab's highest atom under the layer alone. Atoms count as bonded within 1.22 times the sum of their covalent radii plus 0.1 Å, and hollows of different stacking aren't told apart. Wavenumbers are with the slab held still, so by the reduced mass the stretch of a bond to one of its atoms is too low, by up to about half where that atom is much the lighter. The layer is held still too, so the stretch of a heavy atom's bond to one of its light atoms can be several times too low. The layer's copies are spectators, and whatever the equation names is added to them. Every structure has that same count, which stay whole on the slab but are arranged anew, and its energy is taken against the layer alone, as its own search arranged it, which needn't be the lowest way. What is added can squeeze the spectators into the rest of a small cell, which can cost more than on a wide face at this coverage. Only a metal atom that is added, bare or in a complex, may bond to spectators, and not if one of its ligands is their like. Any other bond to one counts as another species, and so as another step. Whether such a layer would form, or last at a process's temperature, isn't tested here.", "the_layer_alone_in_rev-vdW-DF2": {"copies_by_their_bonds": {"Cl to 3 Rh": 3, "Cl to 2 Rh": 3}}, "known_errors": ["Against 9 binding energies of H, O and small molecules on Ru, Rh and Ir, derived from measurements, the mean absolute error was 0.33 eV (29% of the mean size) in rev-vdW-DF2, 0.49 (43%) in r²SCAN+rVV10, 0.33 (29%) in optB88-vdW and 0.29 (25%) in RPBE. In rev-vdW-DF2, all of them were too strong. RPBE's error is mostly that of NH₃ and two alkanes, which it binds too weakly or not at all. In rev-vdW-DF2, 7 differences between them of over 0.2 eV (0.61 on average) were 25% off, and 100% had the right sign. So rev-vdW-DF2 missed our pass mark (0.2 eV and 25%, with differences under 50% off and 85% right in sign). Trends between faces are barely tested. No measured case had a halogen, a precursor or a large ligand, or was on Mo or a compound.", "That check is of clean faces. Among spectators only two values were checked, water's binding among O on Ru and CO's barrier to burning among O on Rh (with 0.44 of a layer, against the measured 0.5), and the mean absolute error was 0.18 eV (20% of the mean size) in rev-vdW-DF2, 0.33 (37%) in r²SCAN+rVV10, 0.18 (21%) in optB88-vdW and 0.27 (30%) in RPBE. These are too few for a pass.", "A lower arrangement may exist. A fragment that is no step's reactant has seldom had such a start.", "Of 161 random states and tops on covered faces, a search twice as long from another seed found one lower by over 0.1 eV for 29 (18%), by 1.12 eV at most, and only a higher one for 25. It found one for 1 of the 2 that had none.", "In 14 random cases with no spin in the narrower cells, VASP's r²SCAN+rVV10 gave the saddles' heights over their two ends within 0.008 eV of this program's on average (1.0% of their mean size), and 0.04 eV at worst."], "search": "The learned potential PET-MAD relaxed 68 starts, and then 32 changes to the lowest. Some were set aside, as it bonded to a spectator (10 starts). Another learned potential relaxed the lowest again. DFT relaxed 4 of the proposed structures.", "reaction": "NH3(g) → NH2* + 0.5 H2(g)", "its_energy_eV": {"covered": {"rev-vdW-DF2": -0.41, "r²SCAN+rVV10": -0.55, "optB88-vdW": -0.41, "RPBE": 0.26, "range": "0.81 eV, 199% of their mean size (0.14 eV without RPBE)", "signs": "differ, but only by RPBE's"}, "clean": {"rev-vdW-DF2": -0.99, "r²SCAN+rVV10": -1.08, "optB88-vdW": -1.0, "RPBE": -0.52}}, "rise_from_the_clean_face_eV": {"rev-vdW-DF2": 0.58, "r²SCAN+rVV10": 0.52, "optB88-vdW": 0.58, "RPBE": 0.78, "range": "0.26 eV, 42% of their mean size (0.06 eV without RPBE)", "signs": "agree"}, "in_rev-vdW-DF2": {"bonded": "N to 2 Rh", "bonded_on_the_clean_face": "N to 2 Rh", "bonds_to_the_slab_Å": {"N1–Rh(s)": [2.02, 2.03]}, "own_bonds_Å": {"N1–H2": 1.03, "N1–H3": 1.03}, "bader_charge_e": -0.15, "bader_charges_e": {"N1": -0.95, "H2": 0.4, "H3": 0.4}, "work_function_eV": {"the_layer_alone": 5.68, "with_it": 5.52}, "wavenumbers_cm-1": "169 409 509 686 775 823 1487 3300 3396", "to_the_nearest_spectators_Å": ["H3–Cl(l) 2.67", "H2–Cl(l) 2.71", "H2–Cl(l) 3.29"], "structure_Å": "N1 0.00 0.00 0.68; H2 -0.45 0.78 1.18; H3 0.85 -0.28 1.18; Rh(s) 0.22 0.27 -1.32; Rh(s) -1.21 -1.47 0.02; Cl(l) 3.51 0.03 1.23; Cl(l) -0.58 3.49 1.23; Cl(l) -3.61 1.43 1.83"}, "run_times": ["a search for a fragment's layers with the learned potential PET-MAD (90 atoms): 3,252 s on 16 vCPUs (AMD EPYC).", "anneals by molecular dynamics, and relaxations with a learned potential, and not DFT (78 atoms): 102 s on one shared H100.", "relaxations with a learned potential, and not DFT, 2 runs (78 to 81 atoms): 1 s each on one shared H100.", "rev-vdW-DF2 relaxation of a slab in our DFT code, 8 runs (78 to 81 atoms): 85 to 139 s each on 16 vCPUs (AMD EPYC, Intel Xeon).", "rev-vdW-DF2 single point on a slab in our DFT code, with a search for lower electronic states, 3 runs (78 to 81 atoms): 26 to 454 s each on 16 vCPUs (AMD EPYC).", "a search for a fragment's poses with the learned potential PET-MAD (75 atoms): 101 s on 16 vCPUs (Intel Xeon).", "a search for a fragment's poses among spectators with the learned potential PET-MAD (81 atoms): 305 s on 16 vCPUs (AMD EPYC).", "r²SCAN+rVV10 single point on a slab in our DFT code, with a search for lower electronic states, 2 runs (78 to 81 atoms): 231 to 249 s each on 16 vCPUs (AMD EPYC, Intel Xeon).", "optB88-vdW single point on a slab in our DFT code, with a search for lower electronic states, 2 runs (78 to 81 atoms): 66 to 74 s each on 16 vCPUs (AMD EPYC, Intel Xeon).", "RPBE single point on a slab in our DFT code, with a search for lower electronic states, 2 runs (78 to 81 atoms): 47 to 60 s each on 16 vCPUs (AMD EPYC).", "rev-vdW-DF2 force constants of an adsorbate by finite differences in our DFT code (81 atoms): 707 s on 16 vCPUs (Intel Xeon)."]}